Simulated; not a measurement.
{"formula": "VP2O7", "space_group": "P2_1", "property": "infrared spectrum", "method": {"name": "r²SCAN+U (U = 1 eV on V), from the harmonic vibrations at Γ and the Born charges, with those charges from Berry phases, and with the electronic permittivity in HSE06", "program": "dft", "known_error": "In our tests of r²SCAN on 200 measured infrared and Raman lines of 41 crystals, half of the frequencies were within 1.6% and nine in ten within 7%, soft ones worst, but no intensity was compared with a measurement; none of those tests was on a magnet."}, "notes": ["In our tests HSE06's electronic permittivity was 5% below the measured one in MnO, and 7 to 25% below PBEsol+U's in four oxides.", "By symmetry, the optical modes are 29A + 28B, seen in both Raman and infrared spectra.", "Only a few kinds of bond are examined in naming a mode's motion, so it may also stretch others.", "The lines are at their harmonic, transverse frequencies. Stability away from Γ wasn't calculated. Intensities are areas, averaged over directions and for a mole of the formula as it's written. A relative one has the largest as 100. Brackets give the direction of the field that is absorbed. Only the main shares of the kinetic energy are given.", "The remaining notes are on the crystal's structure and ground state.", "r²SCAN+U can choose the wrong magnetic order, or give one to a crystal that really has none.", "A U can give moments to a compound with one d electron that really has none, as it does the metal SrVO₃, and VO₂, whose ions really pair."], "caution": "Some of these results are doubtful; see the notes after them.", "structure": {"cell": {"a": 4.803, "b": 7.908, "c": 6.891, "beta": 105.98}, "sites": [["V", "2a", 0.2122, 0, 0.2263], ["P", "2a", 0.2335, 0.2689, 0.602], ["P", "2a", 0.3927, 0.6822, 0.0094], ["O", "2a", 0.0294, 0.8251, 0.3296], ["O", "2a", 0.1358, 0.1669, 0.4111], ["O", "2a", 0.1559, 0.5511, 0.9634], ["O", "2a", 0.2799, 0.8604, 0.0145], ["O", "2a", 0.4111, 0.1391, 0.7687], ["O", "2a", 0.4117, 0.1721, 0.1317], ["O", "2a", 0.4257, 0.4189, 0.5903]], "relaxed_in": "r²SCAN+U (U = 1 eV on V)", "starting_structure": "a measured one from the Crystallography Open Database"}, "values": {"infrared_active_lines": 57, "strongest_line_cm-1": 982, "its_intensity_km_per_mol": 2229, "total_intensity_km_per_mol": 15370, "highest_polar_longitudinal_frequency_cm-1": 1266, "lines": [{"frequency_cm-1": 73, "symmetry": "A (∥ b)", "relative_intensity": 0, "raman_active": true, "kinetic_energy": "O 64%, P 30%"}, {"frequency_cm-1": 91, "symmetry": "B (⊥ b)", "relative_intensity": 0, "raman_active": true, "kinetic_energy": "O 90%"}, {"frequency_cm-1": 122, "symmetry": "A (∥ b)", "relative_intensity": 0, "raman_active": true, "kinetic_energy": "O 93%", "motion": "bends P₂O₇ groups"}, {"frequency_cm-1": 150, "symmetry": "A (∥ b)", "relative_intensity": 0, "raman_active": true, "kinetic_energy": "O 53%, P 26%, V 21%"}, {"frequency_cm-1": 165, "symmetry": "B (⊥ b)", "relative_intensity": 0, "raman_active": true, "kinetic_energy": "O 85%"}, {"frequency_cm-1": 181, "symmetry": "A (∥ b)", "relative_intensity": 0, "raman_active": true, "kinetic_energy": "O 81%"}, {"frequency_cm-1": 187, "symmetry": "B (⊥ b)", "relative_intensity": 0, "raman_active": true, "kinetic_energy": "O 71%, P 26%"}, {"frequency_cm-1": 207, "symmetry": "A (∥ b)", "relative_intensity": 0, "raman_active": true, "kinetic_energy": "O 82%, P 15%", "motion": "bends P₂O₇ groups"}, {"frequency_cm-1": 207, "symmetry": "B (⊥ b)", "relative_intensity": 0, "raman_active": true, "kinetic_energy": "O 86%", "motion": "bends P₂O₇ groups"}, {"frequency_cm-1": 234, "symmetry": "A (∥ b)", "relative_intensity": 0, "raman_active": true, "kinetic_energy": "O 50%, V 48%"}, {"frequency_cm-1": 240, "symmetry": "B (⊥ b)", "relative_intensity": 2, "raman_active": true, "kinetic_energy": "O 62%, V 21%, P 18%"}, {"frequency_cm-1": 249, "symmetry": "A (∥ b)", "relative_intensity": 9, "raman_active": true, "kinetic_energy": "O 57%, V 28%, P 15%"}, {"frequency_cm-1": 254, "symmetry": "B (⊥ b)", "relative_intensity": 4, "raman_active": true, "kinetic_energy": "O 79%"}, {"frequency_cm-1": 256, "symmetry": "A (∥ b)", "relative_intensity": 4, "raman_active": true, "kinetic_energy": "O 88%", "motion": "bends P₂O₇ groups"}, {"frequency_cm-1": 282, "symmetry": "B (⊥ b)", "relative_intensity": 16, "raman_active": true, "kinetic_energy": "V 50%, O 43%"}, {"frequency_cm-1": 291, "symmetry": "A (∥ b)", "relative_intensity": 0, "raman_active": true, "kinetic_energy": "V 54%, O 43%"}, {"frequency_cm-1": 304, "symmetry": "B (⊥ b)", "relative_intensity": 5, "raman_active": true, "kinetic_energy": "O 79%", "motion": "bends P₂O₇ groups"}, {"frequency_cm-1": 320, "symmetry": "B (⊥ b)", "relative_intensity": 70, "raman_active": true, "kinetic_energy": "O 53%, V 44%"}, {"frequency_cm-1": 332, "symmetry": "A (∥ b)", "relative_intensity": 3, "raman_active": true, "kinetic_energy": "O 71%, P 21%"}, {"frequency_cm-1": 349, "symmetry": "A (∥ b)", "relative_intensity": 39, "raman_active": true, "kinetic_energy": "O 76%, V 20%", "motion": "bends P₂O₇ groups"}, {"frequency_cm-1": 357, "symmetry": "A (∥ b)", "relative_intensity": 15, "raman_active": true, "kinetic_energy": "O 89%", "motion": "bends P₂O₇ groups"}, {"frequency_cm-1": 359, "symmetry": "B (⊥ b)", "relative_intensity": 6, "raman_active": true, "kinetic_energy": "O 83%", "motion": "bends P₂O₇ groups"}, {"frequency_cm-1": 374, "symmetry": "A (∥ b)", "relative_intensity": 0, "raman_active": true, "kinetic_energy": "O 84%", "motion": "bends P₂O₇ groups"}, {"frequency_cm-1": 379, "symmetry": "B (⊥ b)", "relative_intensity": 9, "raman_active": true, "kinetic_energy": "O 89%", "motion": "bends P₂O₇ groups"}, {"frequency_cm-1": 403, "symmetry": "B (⊥ b)", "relative_intensity": 0, "raman_active": true, "kinetic_energy": "O 87%", "motion": "bends P₂O₇ groups"}, {"frequency_cm-1": 415, "symmetry": "A (∥ b)", "relative_intensity": 0, "raman_active": true, "kinetic_energy": "O 95%", "motion": "bends P₂O₇ groups"}, {"frequency_cm-1": 432, "symmetry": "B (⊥ b)", "relative_intensity": 2, "raman_active": true, "kinetic_energy": "O 73%, V 18%", "motion": "bends P₂O₇ groups"}, {"frequency_cm-1": 438, "symmetry": "A (∥ b)", "relative_intensity": 0, "raman_active": true, "kinetic_energy": "O 85%", "motion": "bends P₂O₇ groups"}, {"frequency_cm-1": 467, "symmetry": "B (⊥ b)", "relative_intensity": 6, "raman_active": true, "kinetic_energy": "O 68%, V 26%", "motion": "bends P₂O₇ groups"}, {"frequency_cm-1": 503, "symmetry": "B (⊥ b)", "relative_intensity": 17, "raman_active": true, "kinetic_energy": "O 63%, P 33%", "motion": "bends P₂O₇ groups"}, {"frequency_cm-1": 507, "symmetry": "A (∥ b)", "relative_intensity": 4, "raman_active": true, "kinetic_energy": "O 74%, P 17%", "motion": "bends P₂O₇ groups"}, {"frequency_cm-1": 510, "symmetry": "B (⊥ b)", "relative_intensity": 2, "raman_active": true, "kinetic_energy": "O 71%, P 28%", "motion": "bends P₂O₇ groups"}, {"frequency_cm-1": 517, "symmetry": "A (∥ b)", "relative_intensity": 0, "raman_active": true, "kinetic_energy": "O 64%, P 32%", "motion": "bends P₂O₇ groups"}, {"frequency_cm-1": 536, "symmetry": "A (∥ b)", "relative_intensity": 1, "raman_active": true, "kinetic_energy": "O 58%, P 29%", "motion": "bends P₂O₇ groups"}, {"frequency_cm-1": 542, "symmetry": "B (⊥ b)", "relative_intensity": 5, "raman_active": true, "kinetic_energy": "O 73%, P 21%", "motion": "bends P₂O₇ groups"}, {"frequency_cm-1": 572, "symmetry": "B (⊥ b)", "relative_intensity": 11, "raman_active": true, "kinetic_energy": "O 62%, P 26%", "motion": "bends P₂O₇ groups"}, {"frequency_cm-1": 576, "symmetry": "A (∥ b)", "relative_intensity": 2, "raman_active": true, "kinetic_energy": "O 67%, P 26%", "motion": "bends P₂O₇ groups"}, {"frequency_cm-1": 604, "symmetry": "A (∥ b)", "relative_intensity": 1, "raman_active": true, "kinetic_energy": "O 73%, P 19%", "motion": "bends P₂O₇ groups"}, {"frequency_cm-1": 608, "symmetry": "B (⊥ b)", "relative_intensity": 0, "raman_active": true, "kinetic_energy": "O 74%, P 22%", "motion": "bends P₂O₇ groups"}, {"frequency_cm-1": 619, "symmetry": "A (∥ b)", "relative_intensity": 0, "raman_active": true, "kinetic_energy": "O 59%, P 29%", "motion": "bends P₂O₇ groups"}, {"frequency_cm-1": 628, "symmetry": "B (⊥ b)", "relative_intensity": 14, "raman_active": true, "kinetic_energy": "O 64%, P 28%", "motion": "bends P₂O₇ groups"}, {"frequency_cm-1": 765, "symmetry": "A (∥ b)", "relative_intensity": 8, "raman_active": true, "kinetic_energy": "P 53%, O 47%", "motion": "stretches P–O symmetrically"}, {"frequency_cm-1": 792, "symmetry": "B (⊥ b)", "relative_intensity": 0, "raman_active": true, "kinetic_energy": "O 48%, P 48%", "motion": "stretches P–O symmetrically"}, {"frequency_cm-1": 918, "symmetry": "A (∥ b)", "relative_intensity": 12, "raman_active": true, "kinetic_energy": "O 79%, P 20%", "motion": "stretches P–O"}, {"frequency_cm-1": 930, "symmetry": "B (⊥ b)", "relative_intensity": 46, "raman_active": true, "kinetic_energy": "O 78%, P 22%", "motion": "stretches P–O antisymmetrically"}, {"frequency_cm-1": 970, "symmetry": "A (∥ b)", "relative_intensity": 0, "raman_active": true, "kinetic_energy": "O 61%, P 39%", "motion": "stretches P–O antisymmetrically"}, {"frequency_cm-1": 982, "symmetry": "B (⊥ b)", "relative_intensity": 100, "raman_active": true, "kinetic_energy": "O 60%, P 40%", "motion": "stretches P–O antisymmetrically"}, {"frequency_cm-1": 1010, "symmetry": "B (⊥ b)", "relative_intensity": 63, "raman_active": true, "kinetic_energy": "O 64%, P 36%", "motion": "stretches P–O antisymmetrically"}, {"frequency_cm-1": 1017, "symmetry": "A (∥ b)", "relative_intensity": 8, "raman_active": true, "kinetic_energy": "O 64%, P 35%", "motion": "stretches P–O antisymmetrically"}, {"frequency_cm-1": 1048, "symmetry": "B (⊥ b)", "relative_intensity": 15, "raman_active": true, "kinetic_energy": "O 89%", "motion": "stretches P–O"}, {"frequency_cm-1": 1050, "symmetry": "A (∥ b)", "relative_intensity": 4, "raman_active": true, "kinetic_energy": "O 86%", "motion": "stretches P–O"}, {"frequency_cm-1": 1070, "symmetry": "A (∥ b)", "relative_intensity": 98, "raman_active": true, "kinetic_energy": "O 64%, P 36%", "motion": "stretches P–O antisymmetrically"}, {"frequency_cm-1": 1089, "symmetry": "B (⊥ b)", "relative_intensity": 46, "raman_active": true, "kinetic_energy": "O 70%, P 29%", "motion": "stretches P–O"}, {"frequency_cm-1": 1100, "symmetry": "B (⊥ b)", "relative_intensity": 21, "raman_active": true, "kinetic_energy": "O 76%, P 23%", "motion": "stretches P–O"}, {"frequency_cm-1": 1102, "symmetry": "A (∥ b)", "relative_intensity": 0, "raman_active": true, "kinetic_energy": "O 68%, P 32%", "motion": "stretches P–O antisymmetrically"}, {"frequency_cm-1": 1133, "symmetry": "A (∥ b)", "relative_intensity": 12, "raman_active": true, "kinetic_energy": "O 78%, P 22%", "motion": "stretches P–O"}, {"frequency_cm-1": 1256, "symmetry": "B (⊥ b)", "relative_intensity": 1, "raman_active": true, "kinetic_energy": "O 61%, P 39%", "motion": "stretches P–O antisymmetrically"}]}, "ground_state": {"method": "r²SCAN+U", "program": "dft", "energy_above_hull_meV_per_atom": 0, "magnetic_order": "ferromagnetic", "kind_of_order_is_decided_in_this_method": false}, "notes_on_the_results": {"notes": ["The second strongest line, at 1070 cm⁻¹, is 98% as strong as the strongest, so a small error could make them change places.", "The Born charges, as means over directions and each element's atoms, are 5.73 for V, 4.65 for P and −2.15 for O. A line's dipole needn't follow from the mean Born charges, since their principal values run from 2.46 to 6.21 for P and from −5.00 to −0.78 for O.", "The remaining notes are on the crystal's structure and ground state.", "The magnetic order is undecided, since the lowest states are too close to rank with confidence.", "The gap depends on the order: in r²SCAN+U and on the same k-points, another state, with opposed spins and no net moment, has a gap that is 0.26 eV wider."]}, "run_times": {"this_property": ["r²SCAN+U finite-difference Γ-point phonons with their ground state (20 atoms, 108 k-points, spin-polarised): 40 min on 16 vCPUs (AMD EPYC).", "r²SCAN+U single point with Berry-phase polarisation, 61 runs (20 atoms, 240 k-points, spin-polarised): 34 to 90 s each on 16 vCPUs, summing to 61 min.", "HSE06 single point (20 atoms, 36 k-points, spin-polarised): 7.3 min on 16 vCPUs (AMD EPYC).", "HSE06 DFPT permittivity and Born charges with their ground state (20 atoms, 36 k-points, further k-points of its own for the field's response, spin-polarised): 5.2 min on 32 vCPUs (AMD EPYC).", "Together these used 32 vCPU-hours."]}}